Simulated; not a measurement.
{"formula": "Sr4(CN2)N2", "space_group": "Pnma", "property": "elastic stiffness", "method": {"name": "r²SCAN, from the stresses under strains of about 1% with the atoms relaxed, at 0 K", "program": "dft", "known_error": "In our tests of r²SCAN on semiconductors and insulators without moments, the bulk modulus was typically 6% from the measured one (167 crystals), and the shear modulus 4%, mostly too high (57)."}, "notes": ["The constants are the independent ones, in Voigt's notation, with x along a and y in the plane of a and b.", "The first three moduli are a polycrystal's, as Hill's means of Reuss's and Voigt's bounds, and they give the sound speeds and the Debye temperature. The hydrostatic bulk modulus is a single crystal's, in the limit of zero pressure. The minimum conductivity is Cahill's estimate of what vibrations alone would carry in the same solid fully disordered, at high temperature, and isn't the crystal's.", "An elastically stable crystal can still have unstable vibrations.", "The remaining notes are on the crystal's structure and ground state.", "The gap in r²SCAN is typically 20 to 30% too narrow, by our tests."], "values": {"bulk_modulus_GPa": 50.9, "shear_modulus_GPa": 20.8, "young_modulus_GPa": 54.9, "poisson_ratio": 0.32, "elastically_stable": true, "elastic_constants_GPa": {"C11": 123, "C12": 33.8, "C13": 44.6, "C22": 108, "C23": 31.4, "C33": 49.8, "C44": 17.2, "C55": 21.2, "C66": 17.2}, "density_g_per_cm3": 4.12, "hydrostatic_bulk_modulus_GPa": 46.1, "bulk_modulus_bounds_GPa": [46.1, 55.7], "shear_modulus_bounds_GPa": [19.0, 22.6], "universal_anisotropy_index": 1.1, "bulk_over_shear_modulus": 2.45, "young_moduli_along_x_y_z_GPa": [83.0, 88.0, 30.0], "linear_compressibilities_along_x_y_z_per_TPa": [0.97, 4.12, 16.6], "longitudinal_sound_speed_km_per_s": 4.37, "transverse_sound_speed_km_per_s": 2.25, "mean_sound_speed_km_per_s": 2.52, "debye_temperature_K": 282, "minimum_lattice_thermal_conductivity_W_per_m_K": 0.7}, "structure": {"cell": {"a": 12.27, "b": 3.815, "c": 14.417}, "sites": [["Sr", "4c", 0.0946, 0.25, 0.185], ["Sr", "4c", 0.1591, 0.25, 0.7607], ["Sr", "4c", 0.3752, 0.25, 0.4674], ["Sr", "4c", 0.3866, 0.25, 0.9028], ["C", "4c", 0.3515, 0.25, 0.097], ["N", "4c", 0.013, 0.25, 0.8795], ["N", "4c", 0.2204, 0.25, 0.3302], ["N", "4c", 0.2598, 0.25, 0.0622], ["N", "4c", 0.4448, 0.25, 0.1298]], "relaxed_in": "r²SCAN", "starting_structure": "a measured one from the Crystallography Open Database"}, "ground_state": {"method": "r²SCAN", "program": "dft", "energy_above_hull_meV_per_atom": 0, "magnetic_order": "none"}, "run_times": {"this_property": ["r²SCAN relaxation in a fixed cell for the elastic constants, 6 runs (36 atoms, 28 k-points): from 88 s to 5.5 min (both of those: 8 steps) on 4 vCPUs, summing to 16 min.", "r²SCAN relaxation in a fixed cell for the elastic constants (36 atoms, 28 k-points, 4 steps): 22 s on 16 vCPUs (AMD EPYC).", "Together these used 69 vCPU-minutes."]}}